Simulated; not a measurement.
{"reaction": "Ta(NMe2)5 + NH3 → Ta(NH2)(NMe2)4 + HNMe2", "what": "Exchange of NMe2 in pentakis(dimethylamido)tantalum (PDMAT) with NH3, in the gas", "ligands": {"NMe2": "dimethylamido", "NH2": "amido"}, "about": "Each species is calculated as one uncharged molecule in vacuum, in its lowest form found, whatever its form in a real solid, liquid or vapour. Molecules are chosen to fill series, and some have never been made.", "series": ["Exchange of X in TaX5 with NH3, in the gas", "Exchange of NMe2 in Ta(NMe2)5 with a co-reactant, in the gas"], "method": {"program": "The DFT code, in Gaussian basis sets, with all electrons and scalar relativity (X2C).", "structures": "Shapes, conformers and spins were searched with the learned potential OrbMol-v2. The lowest few of each spin were then relaxed in PBE0-D3(BJ), which also gave the harmonic vibrations. That used x2c-TZVPPall on C and H, and the energies' basis on other atoms.", "energies": "Single points on those structures, each with a search for lower electronic states, in x2c-TZVPPall (quadruple zeta from K on) with added diffuse functions, and with no counterpoise correction. Open shells are unrestricted, and so is a singlet where that lowers it. Each species has the spin that is lowest in ωB97M-V, which is the main method. ωB97M(2) is a double hybrid.", "thermal_terms": "An ideal gas at 1 bar, of rigid rotors with PBE0-D3(BJ)'s unscaled harmonic vibrations. The entropy of modes under about 100 cm⁻¹ is damped by Grimme's formula. Only one conformer counts, so entropies and free energies of floppy molecules are rough. All the methods share these terms, and the spin–orbit shift.", "charges_and_bond_orders": "Intrinsic charges and spin populations come from the DFT code's own form of intrinsic atomic orbitals, and bond orders are Wiberg–Mayer indices in similar orbitals.", "spin_orbit_coupling": "Its shift is that of self-consistent two-component PBE0, in a triple-zeta basis with spin–orbit core potentials on heavy atoms. A light degenerate radical has its first-order lowering instead, and a free F, Cl or Br atom has its hydride's shift plus that lowering (an atom's from the DFT code's built-in PBE atom)."}, "check_against_measurements": "This reaction counts as unchecked, as the check had too few cases like it. On 30 measured exchange enthalpies (nearly all the mean, per ligand, of replacing all of a centre's halides, methyls or hydrides with HF or water), ωB97M-V is off by a mean of 5 kJ/mol (11%), and passes the marks that were set beforehand.", "check_of_the_search": "Of 139 random reactions that were searched again, with 2.5 times the effort and other random starts, 0 of 263 species and 2 of 32 saddles came out over 4 kJ/mol lower. The largest fall in a barrier was 41 kJ/mol (13%). The reaction enthalpies moved by a mean of 0.1 kJ/mol (0.04%). That leaves out 1 whose repeat hadn't ended.", "products_less_reactants": {"enthalpy_at_298_K_kJ_per_mol": {"ωB97M-V": -4.3, "PBE0-D3(BJ)": -4.9, "r²SCAN-D4": -4.4, "ωB97M(2)": -0.9}, "agreement": "The 4 values leave its sign open, as at least one is within 4 kJ/mol of zero. They span 4 kJ/mol, or 94% of ωB97M-V's.", "its_parts_kJ_per_mol": {"ωB97M-V electronic energy": -6.1, "spin–orbit shift": 0.1, "PBE0-D3(BJ) zero-point energy": 4.2, "heating to 298 K": -2.5}, "PBE0-D3(BJ)_entropy_at_298_K_J_per_mol_K": 42, "ωB97M-V_Gibbs_energy_at_1_bar_kJ_per_mol": {"298 K": -17, "500 K": -25, "700 K": -32}, "D3(BJ)_dispersion's_part_of_PBE0's_value_kJ_per_mol": 16.6}, "barrier": {"path": "One step, in the reactant's spin, in which one molecule of the co-reactant binds to the centre, and passes a hydrogen to the leaving ligand's donor atom. No other mechanism was searched, and one may be faster. Any complex of the two reactants isn't calculated here. Where a Lewis acid meets a base such as NH3 or H2O, the barrier from their complex can be higher by 100 kJ/mol or more.", "search": "It's the lowest found in 48 tries with the learned potential OrbMol-v2, refined in PBE0-D3(BJ). Only the potential's own saddle, which lies close by, was followed downhill to both sides.", "check_against_measurements": "This kind of step is unchecked, as the check had no such case. A check on 9 measured activation energies (of β-hydride elimination from alkyls of B, Al and Ga, and of the decay of SiH4, Si2H6 and GeH4) missed its marks, as only 5 gave a saddle in PBE0. With ωB97M-V added for such saddles, 9 of the same cases give one, and ωB97M-V is off by a mean of 10 kJ/mol (6.3%), and most on Si2H6, whose saddle lies under its products. Its changes between like molecules are 83% off, and too few are clear for a verdict.", "from_the_separate_reactants_to_the_saddle_without_tunnelling": {"enthalpy_at_298_K_kJ_per_mol": {"ωB97M-V": 20.2, "PBE0-D3(BJ)": 15.8, "r²SCAN-D4": 16.3, "ωB97M(2)": 16.4}, "agreement": "The 4 values agree on its sign. They span 4 kJ/mol, or 21% of ωB97M-V's.", "its_parts_kJ_per_mol": {"ωB97M-V electronic energy": 23.9, "spin–orbit shift": 0.8, "PBE0-D3(BJ) zero-point energy": 1.5, "heating to 298 K": -6.1}, "PBE0-D3(BJ)_entropy_at_298_K_J_per_mol_K": -170, "ωB97M-V_Gibbs_energy_at_1_bar_kJ_per_mol": {"298 K": 71, "500 K": 105, "700 K": 139}, "D3(BJ)_dispersion's_part_of_PBE0's_value_kJ_per_mol": -18.9}, "saddle_in_PBE0-D3(BJ)": {"imaginary_wavenumber_cm⁻¹": 1150, "breaking": [{"bond": "N–H", "length_Å": 1.237, "order": 0.49}, {"bond": "Ta–N", "length_Å": 2.319, "order": 0.37}], "forming": [{"bond": "N–H", "length_Å": 1.346, "order": 0.36}, {"bond": "Ta–N", "length_Å": 2.269, "order": 0.43}], "moving_hydrogen's_intrinsic_charge_e": 0.3, "centre's_intrinsic_charge_e": 1.58, "atoms_Å": "Ta 0.000 0.000 0.000; C 0.742 1.624 2.535; N -0.203 1.375 1.466; C -1.376 2.182 1.734; H 1.028 2.684 2.570; H 1.636 1.021 2.421; H 0.292 1.389 3.511; H -2.144 2.024 0.985; H -1.800 1.936 2.718; H -1.120 3.250 1.763; C -1.280 -1.446 2.351; N -0.727 -1.561 1.014; C -0.832 -2.939 0.595; H -1.224 -0.426 2.718; H -0.740 -2.099 3.050; H -2.332 -1.763 2.363; H -1.882 -3.263 0.572; H -0.314 -3.599 1.304; H -0.404 -3.084 -0.389; C 3.024 0.809 0.293; N 1.982 -0.168 0.467; C 2.519 -1.330 1.140; H 3.586 0.961 1.227; H 3.763 0.498 -0.463; H 2.618 1.779 0.005; H 1.775 -2.119 1.225; H 3.386 -1.740 0.602; H 2.867 -1.079 2.155; C 1.472 -2.274 -1.947; N 0.330 -1.399 -1.820; C -0.756 -1.844 -2.663; H 1.717 -2.457 -3.003; H 1.319 -3.263 -1.487; H 2.344 -1.825 -1.471; H -1.532 -1.081 -2.710; H -1.227 -2.774 -2.309; H -0.408 -2.041 -3.688; C -1.975 1.928 -1.529; N -1.730 0.681 -0.850; C -2.974 -0.051 -0.745; H -1.144 2.622 -1.405; H -2.157 1.785 -2.606; H -2.869 2.427 -1.129; H -3.707 0.489 -0.125; H -3.440 -0.192 -1.732; H -2.820 -1.035 -0.306; N 0.880 1.035 -1.818; H 0.707 -0.147 -2.141; H 0.343 1.688 -2.368; H 1.849 1.314 -1.836"}}, "rates": {"method": "Transition-state theory for this one path, with no tunnelling or recrossing, for a free precursor molecule in 100 Pa of the co-reactant. It's capped where the step or its reverse would outrun the collisions of hard spheres 5 Å across. Where the two bind by over about 90 kJ/mol, most of the precursor can be held as their complex, and reacts more slowly than this. It's the forward rate alone, in the high-pressure limit, so a small molecule at a reactor's pressure can be far slower, and a surface far faster. The rates aren't checked against measurements, and an error of 10 kJ/mol changes one 8-fold at 300 °C. The methods share their entropies, whose error can be tenfold too, and isn't in the spread.", "200 °C": {"log10_of_the_rate_per_s": {"ωB97M-V": -1.1, "PBE0-D3(BJ)": -0.6, "r²SCAN-D4": -0.7, "ωB97M(2)": -0.7}, "spread_across_methods_in_powers_of_ten": 0.5, "in_ωB97M-V": {"set_by": "the saddle", "ΔH_kJ_per_mol": 20, "log10_of_the_prefactor_of_exp(−ΔH/RT)_per_s": 1.1}}, "300 °C": {"log10_of_the_rate_per_s": {"ωB97M-V": -0.6, "PBE0-D3(BJ)": -0.2, "r²SCAN-D4": -0.3, "ωB97M(2)": -0.3}, "spread_across_methods_in_powers_of_ten": 0.4, "in_ωB97M-V": {"set_by": "the saddle", "ΔH_kJ_per_mol": 21, "log10_of_the_prefactor_of_exp(−ΔH/RT)_per_s": 1.3}}, "400 °C": {"log10_of_the_rate_per_s": {"ωB97M-V": -0.3, "PBE0-D3(BJ)": 0.0, "r²SCAN-D4": 0.0, "ωB97M(2)": 0.0}, "spread_across_methods_in_powers_of_ten": 0.3, "in_ωB97M-V": {"set_by": "the saddle", "ΔH_kJ_per_mol": 22, "log10_of_the_prefactor_of_exp(−ΔH/RT)_per_s": 1.4}}}, "species": [{"species": "Ta(NMe2)5", "name": "pentakis(dimethylamido)tantalum (PDMAT)", "formula": "C10H30N5Ta", "spin": "singlet", "starts_relaxed": {"by the learned potential": 40, "by DFT, until clearly higher": 1}, "in_PBE0-D3(BJ)": {"bonds_to_the_centre": [{"ligand": "NMe2", "count": 2, "distances_Å": {"Ta–N": 2.023}, "bond_order": 0.9, "relaxed_force_constant_N_per_m": 278, "ligand's_intrinsic_charge_e": -0.32}, {"ligand": "NMe2", "count": 2, "distances_Å": {"Ta–N": 2.039}, "bond_order": 0.9, "relaxed_force_constant_N_per_m": 269, "ligand's_intrinsic_charge_e": -0.32}, {"ligand": "NMe2", "count": 1, "distances_Å": {"Ta–N": 1.98}, "bond_order": 1.0, "relaxed_force_constant_N_per_m": 355, "ligand's_intrinsic_charge_e": -0.27}], "angles_degrees": {"N–Ta–N": [86, 87, 102, 109, 142, 157]}, "centre's_charge_e": {"intrinsic": 1.53, "Bader": 2.69}, "dipole_moment_D": 0.72, "highest_filled_level_eV": -5.47, "orbital_gap_eV": 5.19, "zero_point_energy_kJ_per_mol": 1076.7, "entropy_at_298_K_J_per_mol_K": 671, "strongest_harmonic_infrared_bands_[cm⁻¹,km/mol]": [[989, 526], [999, 182], [2959, 328], [2969, 649], [2991, 366]], "atoms_Å": "Ta 0.000 0.000 0.000; C 0.875 2.609 1.448; N 0.380 1.970 0.260; C 0.035 2.936 -0.751; H 1.724 3.271 1.224; H 1.204 1.869 2.178; H 0.106 3.235 1.929; H -0.372 2.451 -1.640; H -0.714 3.664 -0.403; H 0.921 3.510 -1.059; C -1.604 -1.699 2.048; N -0.638 -1.646 0.986; C -0.035 -2.935 0.759; H -2.110 -0.739 2.160; H -1.140 -1.949 3.015; H -2.368 -2.468 1.859; H -0.792 -3.669 0.448; H 0.452 -3.338 1.660; H 0.721 -2.885 -0.025; C 2.962 0.353 0.398; N 1.797 -0.344 0.899; C 2.120 -1.002 2.137; H 3.342 1.089 1.121; H 3.780 -0.353 0.197; H 2.738 0.882 -0.529; H 1.238 -1.472 2.567; H 2.893 -1.773 1.998; H 2.519 -0.290 2.875; C 1.514 -1.297 -2.296; N 0.389 -0.490 -1.879; C -0.408 -0.083 -3.015; H 2.148 -0.749 -3.006; H 1.178 -2.214 -2.797; H 2.129 -1.579 -1.442; H -1.269 0.503 -2.697; H -0.776 -0.955 -3.572; H 0.184 0.525 -3.713; C -2.659 1.672 0.442; N -1.961 0.546 -0.118; C -2.913 -0.414 -0.632; H -1.963 2.372 0.898; H -3.243 2.209 -0.320; H -3.375 1.353 1.216; H -3.607 -0.761 0.146; H -3.522 0.033 -1.431; H -2.410 -1.290 -1.043"}}, {"species": "NH3", "name": "ammonia", "formula": "H3N", "smiles": "N", "spin": "singlet"}, {"species": "Ta(NH2)(NMe2)4", "name": "amidotetrakis(dimethylamido)tantalum", "formula": "C8H26N5Ta", "spin": "singlet", "starts_relaxed": {"by the learned potential": 40, "by DFT, until clearly higher": 2}, "in_PBE0-D3(BJ)": {"bonds_to_the_centre": [{"ligand": "NH2", "count": 1, "distances_Å": {"Ta–N": 2.009}, "bond_order": 0.97, "relaxed_force_constant_N_per_m": 314, "ligand's_intrinsic_charge_e": -0.34}, {"ligand": "NMe2", "count": 2, "distances_Å": {"Ta–N": 2.041}, "bond_order": 0.88, "relaxed_force_constant_N_per_m": 261, "ligand's_intrinsic_charge_e": -0.33}, {"ligand": "NMe2", "count": 1, "distances_Å": {"Ta–N": 2.017}, "bond_order": 0.93, "relaxed_force_constant_N_per_m": 290, "ligand's_intrinsic_charge_e": -0.31}, {"ligand": "NMe2", "count": 1, "distances_Å": {"Ta–N": 1.974}, "bond_order": 0.99, "relaxed_force_constant_N_per_m": 344, "ligand's_intrinsic_charge_e": -0.26}], "angles_degrees": {"N–Ta–N": [83, 84, 89, 91, 97, 99, 114, 131, 162]}, "centre's_charge_e": {"intrinsic": 1.56, "Bader": 2.71}, "dipole_moment_D": 0.67, "highest_filled_level_eV": -5.54, "orbital_gap_eV": 5.24, "zero_point_energy_kJ_per_mol": 928.4, "entropy_at_298_K_J_per_mol_K": 634, "strongest_harmonic_infrared_bands_[cm⁻¹,km/mol]": [[989, 355], [996, 206], [2958, 385], [2979, 385], [3003, 198]], "atoms_Å": "Ta 0.000 0.000 0.000; N -0.678 -0.755 1.733; H -0.430 -1.669 2.079; H -1.379 -0.339 2.325; C -1.514 2.513 -0.503; N -1.587 1.263 0.224; C -2.886 1.126 0.822; H -2.252 2.553 -1.317; H -1.714 3.368 0.158; H -0.527 2.656 -0.946; H -3.686 1.242 0.075; H -3.011 0.144 1.277; H -3.066 1.894 1.590; C -1.853 -0.277 -2.469; N -0.523 -0.371 -1.912; C 0.386 -0.889 -2.910; H -2.230 -1.265 -2.770; H -1.860 0.354 -3.369; H -2.547 0.144 -1.746; H 1.383 -1.033 -2.497; H 0.457 -0.202 -3.765; H 0.046 -1.858 -3.305; C 1.597 2.170 1.350; N 1.466 1.307 0.201; C 2.529 1.483 -0.756; H 1.596 3.227 1.053; H 2.536 1.978 1.888; H 0.771 2.012 2.044; H 2.393 0.826 -1.616; H 2.565 2.517 -1.125; H 3.508 1.256 -0.312; C 2.282 -1.815 0.868; N 1.160 -1.671 -0.028; C 0.695 -2.966 -0.453; H 3.088 -2.395 0.396; H 2.681 -0.842 1.153; H 2.006 -2.347 1.793; H 0.378 -3.586 0.401; H -0.155 -2.872 -1.128; H 1.488 -3.525 -0.971"}}, {"species": "HNMe2", "name": "dimethylamine", "formula": "C2H7N", "smiles": "CNC", "spin": "singlet"}], "run_times": ["search over shapes, conformers and spins, with the learned potential OrbMol-v2, 4 runs (4 to 46 atoms): 11 to 579 s each on 4 vCPUs (AMD EPYC).", "PBE0-D3(BJ) relaxations and vibrations, in the DFT code, 2 runs (40 to 46 atoms): 721 to 850 s each on 16 vCPUs (AMD EPYC).", "single points in four functionals, with PBE0's charges and bond orders, in the DFT code, 2 runs (40 to 46 atoms): 227 to 329 s each on 16 vCPUs (AMD EPYC).", "PBE0-D3(BJ) relaxations and vibrations, in the DFT code, 2 runs (4 to 10 atoms): 7 to 17 s each on 4 vCPUs (AMD EPYC).", "single points in four functionals, with PBE0's charges and bond orders, in the DFT code, 2 runs (4 to 10 atoms): 15 to 28 s each on 4 vCPUs (AMD EPYC).", "PBE0 single points without and with spin–orbit coupling, in the DFT code, 3 runs (40 to 50 atoms): 17 to 28 s each on 16 vCPUs (AMD EPYC).", "PBE0 single points without and with spin–orbit coupling, in the DFT code, 2 runs (4 to 10 atoms): 3 to 4 s each on 4 vCPUs (AMD EPYC).", "search for the saddle point, with the learned potential OrbMol-v2 (50 atoms): 2,759 s on 4 vCPUs (AMD EPYC).", "PBE0-D3(BJ) saddle search and vibrations, in the DFT code (50 atoms): 400 s on 32 vCPUs (AMD EPYC).", "single points in four functionals, with PBE0's charges and bond orders, in the DFT code (50 atoms): 194 s on 32 vCPUs (AMD EPYC)."]}